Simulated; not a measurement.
{"formula": "SrZrO3", "space_group": "Pnma", "property": "Seebeck coefficient against doping and temperature", "of": {"carriers": "electrons"}, "method": {"name": "Boltzmann equation at a constant relaxation time, on r²SCAN's bands with spin–orbit coupling", "program": "The DFT code and BoltzTraP2 26.3.1", "known_error": "In our only tests with gaps over 1 eV in r²SCAN, on three oxides and TiCoSb, whose gaps reach 2.2 eV, it fell short of all 14 measured coefficients, typically by a third. Our checks add no k-points between the lines that a note describes, so a value can occasionally be off by several times what they show, above all where many bands cross near an edge, as in a supercell."}, "notes": ["Each mass is that of one parabolic band with as many electrons and the same conductivity or Seebeck coefficient.", "The values without an axis are for grains of all orientations side by side.", "While one sign of carrier conducts, the coefficient depends on how the relaxation time changes with energy, and not on its length. The second set of values has scattering in proportion to the density of states, which in doped crystals missed measurements by more, nearly always falling short, and sometimes had the wrong sign.", "Doping only moves the Fermi level in the static crystal's bands, which is crude at 10²¹ per cm³. Phonon drag and polarons are left out, and whether the crystal can be so doped or so heated isn't calculated.", "The remaining notes are on the crystal's structure and ground state.", "The gap in r²SCAN is typically 20 to 30% too narrow, by our tests."], "caution": "Some of these results are doubtful; see the notes after them.", "values": {"net_doping_per_cm3": [1e+18, 1e+19, 1e+20, 1e+21], "seebeck_coefficient_microvolt_per_K": {"300 K": [-506, -315, -162, -67], "600 K": [-651, -454, -268, -120], "900 K": [-724, -526, -332, -159]}, "seebeck_coefficient_with_scattering_by_density_of_states_microvolt_per_K": {"300 K": [-410, -219, -78, -32], "600 K": [-537, -341, -166, -68], "900 K": [-619, -422, -235, -102]}, "seebeck_coefficient_by_axis_microvolt_per_K": {"a": {"300 K": [-511, -321, -172, -71], "600 K": [-664, -467, -281, -125], "900 K": [-734, -536, -342, -163]}, "b": {"300 K": [-501, -309, -150, -59], "600 K": [-633, -436, -251, -110], "900 K": [-707, -509, -316, -150]}, "c": {"300 K": [-510, -319, -170, -70], "600 K": [-661, -464, -278, -124], "900 K": [-732, -534, -340, -162]}}, "conductivity_over_relaxation_time_1e18_per_ohm_m_s": {"300 K": [0.035, 0.34, 3.3, 33], "600 K": [0.033, 0.33, 3.3, 32], "900 K": [0.032, 0.32, 3.2, 31]}, "conductivity_over_relaxation_time_by_axis_1e18_per_ohm_m_s": {"a": {"300 K": [0.03, 0.3, 2.9, 34], "600 K": [0.031, 0.31, 3.1, 33], "900 K": [0.032, 0.32, 3.2, 33]}, "b": {"300 K": [0.046, 0.46, 4.3, 34], "600 K": [0.04, 0.4, 3.8, 32], "900 K": [0.036, 0.36, 3.5, 31]}, "c": {"300 K": [0.028, 0.28, 2.8, 31], "600 K": [0.029, 0.29, 2.9, 30], "900 K": [0.029, 0.29, 3.0, 30]}}, "fermi_level_above_the_conduction_band_bottom_eV": {"300 K": [-0.08, -0.01, 0.07, 0.23], "600 K": [-0.23, -0.11, 0.02, 0.21], "900 K": [-0.41, -0.23, -0.05, 0.19]}, "conductivity_mass_in_electron_masses": {"300 K": [0.81, 0.82, 0.84, 0.86], "600 K": [0.85, 0.85, 0.86, 0.88], "900 K": [0.87, 0.87, 0.88, 0.9]}, "seebeck_mass_in_electron_masses": {"300 K": [1.1, 1.1, 1.5, 2.3], "600 K": [1.7, 1.7, 1.8, 2.2], "900 K": [2.0, 2.0, 2.0, 2.2]}, "highest_power_factor_over_relaxation_time_1e10_W_per_m_K2_s": {"300 K": 14, "600 K": 46, "900 K": 79}, "doping_at_that_power_factor_per_cm3": {"300 K": 9e+20, "600 K": 1e+21, "900 K": 1e+21}, "seebeck_coefficient_at_that_power_factor_microvolt_per_K": {"300 K": -69, "600 K": -120, "900 K": -159}, "with_a_coefficient_of_at_least_100_microvolt_per_K": {"highest_power_factor_over_relaxation_time_1e10_W_per_m_K2_s": {"300 K": 13}, "doping_at_that_power_factor_per_cm3": {"300 K": 4e+20}, "seebeck_coefficient_at_that_power_factor_microvolt_per_K": {"300 K": -100}}, "gap_of_these_bands_eV": 4.28}, "structure": {"cell": {"a": 5.84, "b": 8.209, "c": 5.793}, "sites": [["Sr", "4c", 0.0306, 0.25, 0.4933], ["Zr", "4a", 0, 0, 0], ["O", "4c", 0.4812, 0.25, 0.5745], ["O", "8d", 0.2145, 0.5393, 0.7143]], "relaxed_in": "r²SCAN", "starting_structure": "a measured one from the Crystallography Open Database"}, "ground_state": {"method": "r²SCAN", "program": "dft", "energy_above_hull_meV_per_atom": 0, "magnetic_order": "none"}, "notes_on_the_results": {"notes": ["The bands have a gap of 4.28 eV, against a gap of 4.28 eV without spin–orbit coupling.", "Within 0.3 eV of their bottom, the conduction bands have minima at Γ (one valley), at Γ (one valley, 0.06 eV higher) and at Γ (one valley, 0.13 eV higher).", "The sums count the calculated bands' states within 1.2 eV of the band edges, with BoltzTraP2's limit on the Fermi function's argument (fd._FD_XMAX) set to 60. For the second set, our script finds the mean squared velocity at each energy in bins of 0.005 meV, on up to eight randomly shifted k-meshes.", "BoltzTraP2 interpolated the bands from 608 k-points that symmetry leaves distinct, and misses further points near the edges by about 1 meV. The crystal's lattice planes lie up to 8.2 Å apart, so each k-point near a band edge was put on a line of 12 across the zone, at right angles to those planes. As a check, the sums were repeated with lines of half as many, and with a Fourier series that is smoother from one line to the next, each time with other random shifts. That changes the given tables of Seebeck coefficients and conductivities by 2% or less, with a coefficient's size taken as at least 86 μV/K and at most 500.", "The highest power factor is sought among the dopings of 10¹⁷ to 10²¹ per cm³ that give the coefficient the carriers' own sign, and leave the Fermi level within 0.5 eV of the gap. At 600 and 900 K it is still rising at one of those limits. At 300 K its coefficient is under 100 μV/K in size, so the carriers' own conduction of heat would leave a poor thermoelectric."]}, "run_times": {"this_property": ["r²SCAN+SOC single point with band energies, 5 runs (20 atoms, 36 k-points): from 49 s (bands at 36 k-points) to 9.2 min (bands at 175 k-points) on 16 vCPUs, summing to 26 min.", "BoltzTraP2, band interpolation and Boltzmann transport, 3 runs (20 atoms, 23 bands): from 31 s to 34 s (both of those: 608 irreducible k-points) on 4 vCPUs (AMD EPYC), summing to 98 s.", "BoltzTraP2, band interpolation and search for valleys (20 atoms, 23 bands, 217 irreducible k-points): 3 s on 4 vCPUs (Intel Xeon).", "Together these used 6.9 vCPU-hours."]}}